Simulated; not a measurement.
{"formula": "AgPu2O8", "space_group": "C2/m", "property": "effective masses", "method": {"name": "r²SCAN without spin–orbit coupling or phonons, as the bare bands' conductivity masses, averaged over each edge's carriers at 300 K", "program": "The DFT code and BoltzTraP2 26.3.1"}, "notes": ["A carrier's mass is the harmonic mean over directions.", "The distance to the next band is the least at one k-point, among the states within 0.1 eV of the edge.", "The moments are held in their order, which a real crystal may have lost at 300 K. Another order, even of nearly the same energy, can halve or double a heavy mass.", "Values are capped at 50 mₑ. A heavier mass is only rough, and the interpolation's noise can make it far too light.", "In reality an actinide's 5f bands are much changed by spin–orbit coupling and by correlation, which are left out, so the figures for any edge that is made of them are only a rough guide.", "The remaining notes are on the crystal's structure and ground state.", "A partly filled 5f shell has several states in r²SCAN, and a calculation can end in one that is up to 0.1 eV per atom above the lowest, with another gap and another ranking of the magnetic orders.", "r²SCAN puts the filled 5f levels of plutonium too high and the empty ones too low, so the real gap may be much wider than r²SCAN's, as it was by 1.5 to 2 eV in our tests of three dioxides.", "r²SCAN can choose the wrong magnetic order, or give one to a crystal that really has none."], "caution": "Some of these results are doubtful; see the notes after them.", "structure": {"cell": {"a": 9.399, "b": 6.869, "c": 6.977, "beta": 134.27}, "sites": [["Ag", "2a", 0, 0, 0], ["Pu", "4i", 0.4956, 0, 0.2413], ["O", "4i", 0.3071, 0, 0.2903], ["O", "4i", 0.3183, 0, 0.79], ["O", "8j", 0.0076, 0.2379, 0.7624]], "relaxed_in": "r²SCAN", "starting_structure": "a calculated one from the Alexandria database"}, "values": {"electron_mass_mₑ": 1.3, "electron_masses_by_direction_mₑ": {"along b": 0.79, "at 6° from a": 1.1, "at 6° from the normal to the ab plane": 6.5}, "electron_density_of_states_mass_mₑ": 1.4, "effective_density_of_conduction_states_at_300_K_per_cm3": 3.9e+19, "distance_to_the_next_conduction_band_of_its_spin_eV": 0.92, "hole_mass_mₑ": 3.6, "hole_masses_by_direction_mₑ": {"along b": 2.3, "along a": 2.7, "normal to the ab plane": "over 50"}, "hole_density_of_states_mass_mₑ": 6.1, "effective_density_of_valence_states_at_300_K_per_cm3": 3.8e+20, "distance_to_the_next_valence_band_of_its_spin_eV": 0.13}, "ground_state": {"method": "r²SCAN", "program": "dft", "energy_above_hull_meV_per_atom": 169, "magnetic_order": "antiferromagnetic"}, "notes_on_the_results": {"notes": ["Holes: 2.32 mₑ along b, 2.66 along a and 51 normal to the ab plane, with a harmonic mean of 3.63. Their density-of-states mass, with all bands and valleys, is 6.07 mₑ. At the edge's own wavevector, the next band of its spin lies 0.26 eV lower. Among the states within 0.1 eV of the edge, that vertical distance falls to about 0.13 eV.", "The gap of these bands, 0.22 eV, is well under HSE06's, 1.49, so their edges may be other states than the real ones, or have other shapes.", "The magnetic cell is twice as large as the crystal's primitive cell. That folds the bands, so the next band can be the same one, brought from another wavevector.", "The remaining notes are on the crystal's structure and ground state.", "The ground state's moments on plutonium are the spins alone, without the orbital moments that spin–orbit coupling brings. The real moments on plutonium, and their order, may be quite different, or they may vanish."], "on_the_method": {"known_error": "We have no test on magnets or on bands as narrow as its holes', whose masses depend strongly on the functional, and whose real carriers often hop as small polarons."}}, "run_times": {"this_property": ["r²SCAN single point with band energies, 5 runs (22 atoms, 288 k-points, spin-polarised): from 2.5 min (bands at 53 k-points) to 6.0 min (bands at 320 k-points) on 16 vCPUs (Intel Xeon), summing to 19 min.", "BoltzTraP2, band interpolation and Boltzmann transport (22 atoms, 12 bands, 523 irreducible k-points): 8 s on 4 vCPUs (AMD EPYC).", "Together these used 5.1 vCPU-hours."]}}